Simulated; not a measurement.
{"formula": "Ni3In", "space_group": "P6_3/mmc", "property": "dilute substitutional solute", "of": {"solute": "Al"}, "method": {"name": "r²SCAN supercell, relaxed in a fixed cell and corrected for its strain", "program": "dft", "known_error": "In pure non-magnetic metals, plain r²SCAN missed 22 measured heats of solution by 0.13 eV on average and up to 0.5, 32 changes of volume by 0.6 Å³ and up to 3.8, with transition metals' the worst, and 18 bindings with a vacancy by 0.07 eV and up to 0.2, and all three heats at saturation were 0.3 to 0.7 eV too high; no compound was checked; no magnet was checked in this functional."}, "notes": ["One atom of Al took the place of one of In or Ni in an antiferromagnetic supercell of 64 atoms that repeats every 9.9 Å, and the atoms were relaxed in the fixed cell. Each of three unlike sites was calculated."], "caution": "The crystal's structure or ground state is in some doubt; see the notes after the results.", "structure": {"cell": {"a": 5.298, "c": 4.175}, "sites": [["Ni", "6h", 0.844, 0.688, 0.25], ["In", "2c", "1/3", "2/3", 0.25]], "relaxed_in": "r²SCAN", "starting_structure": "a calculated one from the Materials Project"}, "values": {"replaces": "In", "heat_of_solution_from_its_element_eV": -1.55, "chemical_potential_of_the_replaced_atom_for_that_heat_from_its_element_eV": -0.44, "heat_of_solution_at_saturation_eV": 0.15, "change_of_volume_Å3_per_solute_atom": -6.3}, "ground_state": {"method": "r²SCAN", "program": "dft", "energy_above_hull_meV_per_atom": 51, "magnetic_order": "antiferromagnetic"}, "notes_on_the_results": {"notes": ["Its heat of solution on In is −1.55 eV, counted from fcc Al (space group Fm-3m), so dissolving it gives off heat. By these energies the host lies above a mixture of other phases, and so can't grow in equilibrium. The conditions that those would set stand in for its growth, with a chemical potential, counted from the element at 0 K, of −0.44 eV for In. The heat would be −0.94 eV on Ni and −0.92 eV on Ni. At saturation the heat on In is 0.15 eV, with chemical potentials, counted from the elements at 0 K, of −1.70 eV for Al and −0.44 eV for In, in equilibrium with elemental Ni, solid NiIn from the Materials Project and solid Ni₃Al from the Materials Project. The higher the heat at saturation, the less dissolves. The host lies 51 meV per atom above its competing phases of other formulas, and is taken as level with them for the chemical potentials, which is a convention: setting them by the host and some of those phases could move a heat by many times that much.", "With the Al on In, relaxing moves the nearest atoms: 12 Ni by 0.08 Å inwards. The Al stays on the site, and as nearest neighbours has 12 Ni at 2.57 Å. By the cell's stress and the host's bulk modulus, each atom of Al would shrink the crystal by 6.3 Å³, or 50% of a mean atom's volume. For the fixed cell's strain, 0.02 eV has been taken off its energy there. The Al itself has next to no moment. The cell has a net moment of 0.26 μB.", "On Ni the Al would change the volume by +2.9 Å³, and has 8 Ni at 2.40 to 2.88 Å and 4 In at 2.76 to 2.83 Å. On Ni it would change the volume by +3.0 Å³, and has 8 Ni at 2.40 to 2.90 Å and 4 In at 2.75 to 2.82 Å.", "No site between the atoms was calculated. Each cell was relaxed again after the Al had been pushed 0.3 Å off its place, so that no symmetry could hold it. That gained no more than 0.02 eV. A lower form may still have been missed. Zero-point motion and the entropy of vibrations are left out.", "The remaining notes are on the crystal's structure and ground state.", "DFT often gives a metal weak moments that the real one lacks, so this one's may not be real.", "In its magnetic order, a distortion strains the crystal by up to 0.3%, which is averaged out in the structure that is given."]}, "run_times": {"this_property": ["Choice of a supercell: 2 s on 16 vCPUs (AMD EPYC).", "r²SCAN single point, 6 runs (spin-polarised): from 21 s (16 atoms, 768 k-points) to 17 min (64 atoms, 192 k-points) on 16 vCPUs, summing to 30 min.", "r²SCAN relaxation in a fixed cell, 9 runs (64 atoms, 3×3×3 k-mesh, spin-polarised): from 84 s (4 steps) to 7.2 min (5 steps) on 16 vCPUs, summing to 32 min.", "Together these used 16 vCPU-hours.", "Its runs, timed or not, include those on the perfect crystal, but not any shared ones behind its elements' energies and its competing phases."]}}